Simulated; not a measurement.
{"formula": "Zr9Mo4O3", "space_group": "P6_3/mmc", "property": "orbital make-up of the electronic states", "method": {"name": "r²SCAN, with Löwdin's projections of the states", "program": "our DFT code", "known_error": "In our tests on 61 crystals, our DFT code and VASP agreed within 0.05 eV on a centre and 1 point on a share nine times in ten, but another choice of orbitals often changes a share by 10 to 60% of itself, and typically moves a centre by 0.1 eV, or by 0.3 for an early metal's d and 0.7 for a metal's p."}, "notes": ["Our DFT code projects the states on free atoms' orbitals, made orthogonal by Löwdin's method, and our own script averages over energy, so counts and shares are approximate.", "A shell's centre is the mean energy of the middle 80% of its filled states, over all its element's atoms, and its marks are the means around their 10% and 90% points. Its count includes its share of the bonds, so a formally empty shell has one too.", "What a shell has below the lowest energy that is counted, as in the 2s bands of N, O and F, is left out, so its count can be short.", "Energies are from the Fermi level, and states are counted down to −12 eV. A shell may have gaps between its marks, so its centre is a mean and needn't be a level. Weight in a distant band can pull a mark far out, and the centre too.", "Densities of states are of both spins, and are converged to about 5%, except beside narrow peaks and in dips. Those at the Fermi level are averaged over about 0.1 eV, so beside a steep edge they take in its tail.", "The rest of the states lies in shells that aren't named, such as most elements' outer s, or in no orbital, as between the atoms. Most metals' empty p shells aren't projected on, so their neighbours' counts and shares take in part of that weight."], "structure": {"cell": {"a": 8.655, "c": 8.491}, "sites": [["Zr", "6h", 0.4539, 0.9078, 0.25], ["Zr", "12k", 0.2052, 0.4104, 0.5621], ["Mo", "2a", 0, 0, 0], ["Mo", "6h", 0.1077, 0.2154, 0.25], ["O", "6g", 0.5, 0, 0]], "relaxed_in": "r²SCAN", "starting_structure": "a calculated one from the Materials Cloud three-dimensional crystals database, as copied in the data set Massive Atomic Diversity"}, "values": {"filled_shells": {"Zr 4d": {"electrons_per_atom": 2.9, "centre_eV": -1.92, "lower_mark_eV": -5.6, "upper_mark_eV": -0.4}, "Mo 4d": {"electrons_per_atom": 5.3, "centre_eV": -2.23, "lower_mark_eV": -3.7, "upper_mark_eV": -0.7}, "O 2p": {"electrons_per_atom": 4.8, "centre_eV": -7.0, "lower_mark_eV": -7.6, "upper_mark_eV": -5.8}}, "states_at_the_fermi_level_per_eV_per_atom": 0.62, "mean_states_per_eV_per_atom_in_ranges_from_the_fermi_level": {"−1.5 to 0 eV": 0.81, "−0.3 to 0 eV": 0.65, "0 to 0.3 eV": 0.67, "0 to 1.5 eV": 0.73}, "shares_at_the_fermi_level_percent": {"Zr 4d": 66, "Mo 4d": 22, "O 2p": 1, "the rest": 11}, "states_at_the_fermi_level_per_eV_per_atom_of_its_element": {"Zr 4d": 0.73, "Mo 4d": 0.53, "O 2p": 0.044}}, "ground_state": {"method": "r²SCAN", "program": "our DFT code", "energy_above_hull_meV_per_atom": 0, "magnetic_order": "none"}, "notes_on_the_results": {"notes": ["Within 1.5 eV of the Fermi level the density of states, per eV and atom and averaged over about 0.1 eV, is highest (1.12) at −1.45 eV. It stays above half of that from −2.73 to −0.43 eV. Within 1.5 eV of the Fermi level it is lowest (0.49) at −0.35 eV."]}, "run_times": {"this_property": ["Our DFT code, r²SCAN single point with density of states (32 atoms, 5×5×5 k-mesh, 648-point k-mesh for the density of states): 63 s on 16 vCPUs (AMD EPYC)."]}}